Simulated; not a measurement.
{"formula": "SrY2Ir2", "space_group": "I4/mmm", "property": "Bader charges", "method": {"name": "r²SCAN, with Bader's analysis of the density", "program": "our DFT code", "known_error": "In our tests on over 100 crystals, our DFT code's and VASP's mean charges of an element differed by 0.01 e in the median, and by about 0.3 e at most, in perchlorates, where our DFT code's match a calculation with all the electrons."}, "notes": ["A Bader charge is not an oxidation state: in a salt it's usually smaller, and in an alloy it also counts how the atoms share the space.", "Our own script averages the atoms' charges, and gives any maximum of the density on a bond between two like atoms of a non-metal or metalloid to those atoms.", "Electrons between the atoms, as in an electride, count as an atom's unless the density has a maximum there.", "The values leave out spin–orbit coupling."], "values": {"mean_charges_e": {"Sr": 1.35, "Y": 1.46, "Ir": -2.13}, "mean_basin_volumes_Å3": {"Sr": 20.8, "Y": 17.1, "Ir": 36.8}}, "structure": {"cell": {"a": 4.666, "c": 11.816}, "sites": [["Sr", "2a", 0, 0, 0], ["Y", "4d", 0, 0.5, 0.25], ["Ir", "4e", 0, 0, 0.392]], "relaxed_in": "r²SCAN", "starting_structure": "a calculated one from the Alexandria database"}, "ground_state": {"method": "r²SCAN", "program": "our DFT code", "energy_above_hull_meV_per_atom": 83, "magnetic_order": "none"}, "run_times": {"this_property": ["Our DFT code, r²SCAN single point with Bader charges (5 atoms, 864 k-points): 16 s on 4 vCPUs (Intel Xeon)."]}}